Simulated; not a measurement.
{"material": "amorphous SiO₂/largely crystalline HfO₂ with an oxide layer of 75% Pa and 25% Eu", "family": "dipole layers between amorphous silica and largely crystalline hafnia", "design": {"dopant": "Pa", "codopant": "Eu", "share": 25}, "added_cations_1e14_per_cm2": {"Eu": 1.81, "Pa": 5.44}, "method": "Learned potentials made this structure. NEP89 quenched the two films, and PET-MAD relaxed them, and then, with every mass set to 25 u, melted the middle of the stack at 5000 K, held it at 3200 K for 4.5 ps, cooled it to 1400 K in 9 ps and then to 100 K, and relaxed it. r²SCAN in VASP at 420 eV (PAW, Γ point, dipole correction) then relaxed it for up to 12 steps, towards 0.12 eV/Å. Atoms tagged 0 stayed where the potentials put them, and those tagged 2 moved as one body. A threshold shift is the vacuum step of a blank, which is the same stack with a layer of HfO₂, less this stack's. The learned potential is poor for open 4f shells, so it melted Y in place of Eu, and only the DFT relaxation tells the two apart. There Eu is trivalent, with its 4f electrons held in the core, so their levels are left out of the gap. Our DFT code has no PAW file of Eu, Gd or Yb with 4f in the core, so VASP calculated these cells. The undoped ones are our DFT code's.", "check_against_measurements": "This method missed its check: for six elements, differences between mean shifts were 0.32 V off, where 0.25 was allowed and predicting no change gives 0.44. That supports a large change's direction, and not its size. The other quantities are unchecked. No measured shift was compared for Eu. No measured shift was compared for Pa.", "limits": "There is no silicon channel, gate metal or fixed charge, and the layer was put at the interface by hand. The potentials have no explicit long-range electrostatics. PET-MAD's energies favour large dipoles more than r²SCAN's do, so it probably exaggerates differences between layers. The slab's free faces can set its gap. The melt's height is fixed by an assumed volume for each oxide, which the added thickness mostly repeats.", "note": "This is one small glass. Its step scatters from glass to glass by 0.6 to 1.2 V, depending on the layer, so only the mean of many is a prediction. A state's shares are of its weight inside VASP's PAW spheres, and another division would give other shares.", "zero_of_the_shifts": "The blank only adds HfO₂ to HfO₂, which should shift nothing, yet its vacuum step lies 0.26 ± 0.05 V from that of the stack with no layer, for an unknown cause. So the zero of these shifts is unsure by about that much, and those from the blank were mostly more negative than the measured ones.", "threshold_shift_of_all_cells_V": {"mean": -0.34, "standard_error": 0.055, "cells": 128, "mean_from_the_stack_with_no_layer": -0.075}, "r2SCAN": {"vacuum_step_hafnia_less_silica_eV": -0.486, "slab_gap_eV": 2.362, "highest_filled_state_shares": {"Si": 0.0, "O": 0.94, "Hf": 0.04, "Pa": 0.02, "Eu": 0.0}, "lowest_empty_state_shares": {"Si": 0.0, "O": 0.01, "Hf": 0.0, "Pa": 0.99, "Eu": 0.0}, "threshold_shift_V": -0.135, "largest_force_left_eV_per_angstrom": 0.062, "dopants": {"Eu": {"effective_coordination_number": 5.6, "oxygen_bond_angstrom": 2.319, "share_of_its_oxygens_on_Si": 0.42, "share_of_its_oxygens_on_Hf": 0.42}, "Pa": {"effective_coordination_number": 4.97, "oxygen_bond_angstrom": 2.149, "share_of_its_oxygens_on_Si": 0.29, "share_of_its_oxygens_on_Hf": 0.57}}, "Si_O_Si_bridges": 43, "oxygens_on_one_Si": 11, "O_O_bonds": 0}, "structure_from_the_learned_potentials": {"cell_angstrom": [10.5, 10.5, 30.0], "elements": "Si O O Si Si O O O O Si O O O Si O Si O Si O O O O Si O Si Si Si Si O O Si O O O Si Si Si Si O O O O Si O O O Si O O O O O O O O Si O O O O O O O O O Si O Si O Si O Si O O O Hf O O Hf O Hf Hf Hf O O Hf Hf O Hf O O O Hf O Hf O O O O O Hf Hf O O Hf O Hf O O O O O O Hf Hf O O Hf O O O O O Hf O Hf O O O Hf O Hf O O O Hf Hf O O Hf O O O O O O O Pa O O Pa O O O Eu O Eu O Pa O O O O O Pa O Pa O Pa O", "tags": "01111010111010101101110001110011001101001000010100111111110111100010000121221121212121122221121111212221221111211112212212112222221221121211212111111111111111111111111111", "positions_angstrom": [[6.169, 8.598, 8.581], [0.45, 0.168, 12.111], [9.936, 3.155, 9.868], [1.418, 9.37, 12.419], [9.12, 3.407, 11.234], [3.147, 6.063, 6.822], [2.248, 5.572, 17.262], [7.966, 6.501, 6.079], [5.497, 8.055, 9.95], [10.026, 7.371, 14.152], [7.454, 3.605, 19.236], [3.481, 0.656, 8.242], [7.513, 3.438, 10.859], [1.668, 5.991, 7.512], [6.184, 7.204, 12.731], [1.436, 3.488, 6.213], [0.111, 1.323, 14.433], [3.877, 0.485, 13.323], [7.749, 8.847, 8.773], [9.177, 2.14, 12.276], [5.095, 1.185, 10.277], [1.931, 8.585, 11.082], [9.06, 3.06, 6.559], [9.16, 4.525, 7.203], [2.323, 1.757, 8.43], [0.68, 5.208, 12.498], [6.286, 4.386, 11.453], [1.135, 7.428, 10.25], [2.502, 4.258, 5.2], [5.231, 5.897, 5.422], [8.787, 7.815, 9.502], [9.712, 4.615, 12.076], [0.892, 1.212, 8.951], [1.892, 6.64, 8.992], [6.425, 7.296, 11.091], [9.879, 0.898, 13.087], [6.396, 6.218, 6.566], [10.33, 2.301, 15.777], [6.425, 4.864, 7.503], [9.197, 1.808, 7.592], [2.798, 9.755, 13.16], [5.918, 7.503, 7.422], [6.14, 3.351, 6.926], [2.119, 2.193, 6.877], [5.834, 2.175, 7.996], [2.988, 2.654, 9.692], [3.899, 4.96, 5.849], [7.021, 5.762, 15.126], [10.445, 3.09, 5.618], [4.702, 3.563, 6.177], [0.484, 6.074, 13.919], [3.3, 1.586, 12.221], [0.932, 6.245, 11.299], [3.774, 6.375, 15.212], [5.905, 5.728, 10.704], [3.974, 2.295, 10.954], [4.963, 3.456, 11.466], [8.771, 0.852, 9.991], [7.493, 2.953, 6.044], [6.923, 4.728, 12.919], [8.001, 7.046, 10.67], [10.269, 8.292, 9.955], [0.341, 3.599, 19.131], [9.209, 6.753, 8.41], [0.376, 6.528, 6.592], [5.028, 0.92, 8.66], [9.679, 7.786, 15.677], [9.854, 1.72, 9.074], [5.696, 10.062, 8.16], [9.309, 6.097, 6.962], [1.32, 4.409, 7.573], [7.174, 6.228, 13.568], [7.361, 10.264, 22.982], [9.128, 6.366, 20.949], [2.107, 2.528, 24.748], [5.611, 3.9, 23.273], [2.474, 10.1, 17.418], [9.128, 8.918, 21.03], [3.863, 6.483, 24.375], [3.907, 0.934, 19.086], [2.111, 3.898, 23.275], [5.649, 10.205, 19.391], [9.11, 9.15, 23.275], [5.608, 1.129, 20.877], [5.614, 5.338, 24.799], [7.379, 2.218, 20.692], [0.344, 7.495, 20.58], [7.359, 7.738, 22.791], [0.363, 6.485, 24.375], [0.358, 7.737, 22.791], [9.111, 7.779, 24.748], [5.625, 6.382, 20.83], [2.187, 10.195, 19.494], [5.612, 0.088, 24.798], [1.978, 4.962, 19.22], [7.518, 6.209, 19.124], [5.651, 8.913, 21.104], [3.931, 8.8, 19.136], [2.108, 7.778, 24.75], [5.759, 3.857, 17.231], [2.11, 9.149, 23.277], [7.362, 6.484, 24.374], [3.856, 7.737, 22.792], [5.658, 6.676, 17.416], [0.361, 1.235, 24.373], [0.361, 10.262, 22.985], [0.397, 2.261, 20.67], [9.156, 3.658, 21.142], [2.115, 8.886, 21.102], [3.79, 6.189, 19.08], [0.357, 2.486, 22.789], [7.355, 8.77, 19.037], [2.109, 3.665, 21.097], [9.159, 4.878, 19.444], [7.385, 7.539, 20.691], [9.111, 0.088, 24.799], [3.854, 2.486, 22.789], [7.296, 3.847, 16.011], [0.362, 5.014, 22.986], [2.112, 0.087, 24.799], [3.735, 3.596, 19.048], [5.608, 2.529, 24.744], [8.454, 5.09, 17.186], [3.853, 7.5, 20.692], [2.114, 5.336, 24.8], [3.861, 1.235, 24.373], [9.108, 2.529, 24.744], [3.861, 5.013, 22.985], [5.608, 7.779, 24.747], [9.111, 3.9, 23.273], [3.812, 0.738, 14.899], [7.362, 1.236, 24.372], [3.86, 10.262, 22.985], [9.12, 1.144, 20.911], [8.63, 6.945, 13.446], [5.61, 9.15, 23.274], [3.842, 2.328, 20.672], [7.356, 2.489, 22.788], [5.563, 3.653, 21.087], [9.104, 10.21, 19.386], [9.112, 5.338, 24.799], [0.464, 8.803, 18.937], [7.362, 5.015, 22.983], [9.06, 9.99, 17.22], [8.48, 0.125, 13.486], [8.692, 2.283, 16.027], [7.079, 9.184, 11.425], [0.646, 9.685, 16.581], [1.765, 8.051, 16.015], [3.215, 3.14, 16.072], [3.57, 7.282, 16.897], [0.288, 3.781, 15.576], [6.227, 2.16, 15.412], [7.393, 0.826, 19.137], [2.112, 4.755, 15.093], [5.472, 0.382, 12.897], [7.418, 0.31, 15.788], [6.939, 8.621, 15.803], [7.203, 0.553, 11.593], [0.401, 0.73, 19.256], [2.06, 6.375, 20.776], [0.397, 8.567, 13.44], [2.174, 1.141, 20.947], [0.61, 1.334, 16.792], [4.384, 1.772, 16.713], [0.232, 6.136, 19.035], [7.707, 7.217, 16.925], [1.844, 4.237, 12.906], [5.62, 4.921, 19.131], [5.646, 0.147, 17.248]]}, "structure_after_r2SCAN": {"cell_angstrom": [10.5, 10.5, 30.0], "elements": "Si O O Si Si O O O O Si O O O Si O Si O Si O O O O Si O Si Si Si Si O O Si O O O Si Si Si Si O O O O Si O O O Si O O O O O O O O Si O O O O O O O O O Si O Si O Si O Si O O O Hf O O Hf O Hf Hf Hf O O Hf Hf O Hf O O O Hf O Hf O O O O O Hf Hf O O Hf O Hf O O O O O O Hf Hf O O Hf O O O O O Hf O Hf O O O Hf O Hf O O O Hf Hf O O Hf O O O O O O O Pa O O Pa O O O Eu O Eu O Pa O O O O O Pa O Pa O Pa O", "tags": "01111010111010101101110001110011001101001000010100111111110111100010000121221121212121122221121111212221221111211112212212112222221221121211212111111111111111111111111111", "positions_angstrom": [[6.169, 8.598, 8.581], [0.631, 0.31, 12.03], [9.989, 3.161, 9.849], [1.589, 9.497, 12.309], [9.242, 3.477, 11.242], [3.147, 6.063, 6.822], [2.759, 5.819, 17.275], [7.966, 6.501, 6.079], [5.517, 8.097, 9.969], [10.231, 7.528, 14.083], [7.991, 3.957, 19.279], [3.481, 0.656, 8.242], [7.643, 3.575, 10.865], [1.668, 5.991, 7.512], [6.32, 7.315, 12.797], [1.436, 3.488, 6.213], [0.17, 1.381, 14.397], [3.992, 0.653, 13.293], [7.749, 8.847, 8.773], [9.235, 2.165, 12.231], [5.13, 1.228, 10.27], [2.035, 8.692, 10.963], [9.06, 3.06, 6.559], [9.16, 4.525, 7.203], [2.323, 1.757, 8.43], [0.856, 5.344, 12.471], [6.408, 4.51, 11.46], [1.174, 7.534, 10.19], [2.502, 4.258, 5.2], [5.231, 5.897, 5.422], [8.841, 7.866, 9.475], [9.938, 4.583, 12.138], [0.892, 1.212, 8.951], [1.892, 6.64, 8.992], [6.518, 7.454, 11.144], [10.011, 0.946, 13.014], [6.396, 6.218, 6.566], [10.672, 2.474, 15.69], [6.425, 4.864, 7.503], [9.197, 1.808, 7.592], [2.978, 9.892, 13.034], [5.918, 7.503, 7.422], [6.14, 3.351, 6.926], [2.119, 2.193, 6.877], [5.834, 2.175, 7.996], [3.031, 2.69, 9.657], [3.899, 4.96, 5.849], [7.324, 5.875, 15.151], [10.445, 3.09, 5.618], [4.702, 3.563, 6.177], [0.66, 6.207, 13.889], [3.397, 1.768, 12.224], [0.853, 6.426, 11.283], [4.257, 6.62, 15.223], [6.023, 5.863, 10.746], [4.06, 2.408, 10.912], [5.108, 3.538, 11.384], [8.783, 0.848, 9.982], [7.493, 2.953, 6.044], [7.057, 4.848, 12.93], [8.108, 7.177, 10.722], [10.333, 8.41, 9.82], [0.858, 3.94, 19.139], [9.209, 6.753, 8.41], [0.376, 6.528, 6.592], [5.028, 0.92, 8.66], [10.002, 7.991, 15.612], [9.854, 1.72, 9.074], [5.696, 10.062, 8.16], [9.309, 6.097, 6.962], [1.32, 4.409, 7.573], [7.354, 6.343, 13.588], [7.892, 10.65, 22.947], [9.642, 6.721, 20.94], [2.638, 2.915, 24.713], [6.142, 4.286, 23.238], [2.948, 10.466, 17.41], [9.652, 9.265, 20.99], [4.394, 6.87, 24.34], [4.412, 1.282, 19.077], [2.642, 4.285, 23.24], [6.16, 10.539, 19.384], [9.641, 9.536, 23.24], [6.122, 1.488, 20.847], [6.145, 5.725, 24.764], [7.898, 2.55, 20.687], [0.865, 7.841, 20.583], [7.891, 8.124, 22.756], [0.894, 6.872, 24.34], [0.889, 8.124, 22.756], [9.642, 8.166, 24.714], [6.139, 6.757, 20.774], [2.708, 10.554, 19.478], [6.144, 0.475, 24.763], [2.492, 5.288, 19.294], [8.049, 6.526, 19.109], [6.167, 9.281, 21.09], [4.458, 9.147, 19.12], [2.639, 8.165, 24.716], [6.224, 3.85, 17.36], [2.641, 9.536, 23.242], [7.894, 6.871, 24.34], [4.387, 8.124, 22.757], [6.131, 6.712, 17.409], [0.892, 1.622, 24.338], [0.892, 10.649, 22.95], [0.905, 2.597, 20.658], [9.702, 4.007, 21.135], [2.641, 9.253, 21.073], [4.267, 6.537, 19.085], [0.888, 2.873, 22.754], [7.815, 9.09, 19.024], [2.615, 4.026, 21.085], [9.681, 5.212, 19.477], [7.894, 7.879, 20.668], [9.642, 0.474, 24.764], [4.386, 2.873, 22.754], [7.642, 3.988, 16.05], [0.894, 5.4, 22.951], [2.643, 0.474, 24.764], [4.226, 3.966, 19.101], [6.139, 2.916, 24.709], [8.858, 5.326, 17.127], [4.371, 7.866, 20.679], [2.645, 5.723, 24.765], [4.392, 1.622, 24.338], [9.639, 2.916, 24.71], [4.392, 5.4, 22.95], [6.14, 8.166, 24.712], [9.642, 4.287, 23.238], [3.989, 0.932, 14.859], [7.893, 1.623, 24.337], [4.391, 10.649, 22.95], [9.633, 1.493, 20.89], [8.802, 7.099, 13.437], [6.142, 9.537, 23.239], [4.355, 2.664, 20.667], [7.888, 2.876, 22.753], [6.079, 4.007, 21.057], [9.608, 10.556, 19.387], [9.643, 5.725, 24.764], [1.016, 9.137, 18.907], [7.893, 5.402, 22.948], [9.549, 10.219, 17.251], [8.637, 0.112, 13.357], [9.076, 2.521, 16.113], [7.036, 9.256, 11.398], [1.114, 9.916, 16.644], [2.228, 8.282, 16.086], [3.712, 3.415, 15.933], [4.052, 7.482, 16.944], [0.68, 3.911, 15.362], [6.595, 2.337, 15.355], [7.909, 1.152, 19.128], [2.529, 5.028, 15.012], [5.579, 0.531, 12.842], [7.846, 0.461, 15.81], [7.239, 8.765, 15.876], [7.275, 0.638, 11.592], [0.905, 1.068, 19.232], [2.578, 6.74, 20.798], [0.59, 8.691, 13.323], [2.685, 1.502, 20.917], [1.075, 1.56, 16.646], [4.735, 1.962, 16.665], [0.759, 6.463, 19.061], [8.152, 7.378, 16.919], [2.165, 4.528, 12.772], [6.121, 5.209, 19.145], [6.074, 0.428, 17.246]]}, "run_times": ["melt and quench of 2 cells with the learned potential PET-MAD, 64 runs (170 atoms): 2,748 to 5,863 s each on 4 vCPUs (AMD EPYC, Intel Xeon).", "r²SCAN relaxation in VASP, 128 runs (170 atoms): 1,240 to 6,112 s each on 16 vCPUs (AMD EPYC, Intel Xeon).", "HSE06 single point in VASP, 4 runs (170 atoms): 1,778 to 3,280 s each on 16 vCPUs (AMD EPYC)."]}